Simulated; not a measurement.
{"formula": "Cu2GeTe3", "space_group": "Imm2", "property": "plasma frequency and Fermi velocity", "method": {"name": "r²SCAN+rVV10", "program": "The DFT code and BoltzTraP2 26.3.1", "known_error": "In our tests on 28 metals, its plasma frequencies missed the measured ones by 13% in the median and were mostly too high, most of all in the magnets Fe and FeSn, at 1.7 and 2.6 times the measured."}, "notes": ["BoltzTraP2 interpolated the bands from 1513 irreducible k-points. The sums over the Fermi surface are at 300 K, without spin–orbit coupling. The plasma frequency is Drude's, unscreened. All electrons are taken to have one mean free path λ, which isn't calculated. Correlations that make electrons heavier are left out.", "The remaining notes are on the crystal's structure and ground state.", "r²SCAN+rVV10 puts Cu's and Ag's filled d levels too high, so such a compound's gap is typically 0.6 to 1.1 eV too narrow, and can close."], "caution": "Some of these results are doubtful; see the notes after them.", "structure": {"cell": {"a": 4.27, "b": 12.586, "c": 5.89}, "sites": [["Cu", "4d", 0, 0.3325, 0], ["Ge", "2a", 0, 0, 0.0246], ["Te", "2b", 0, 0.5, 0.2435], ["Te", "4d", 0, 0.173, 0.2672]], "relaxed_in": "r²SCAN+rVV10", "starting_structure": "a calculated one from the Materials Project"}, "values": {"plasma_frequency_eV": 1.49, "rms_fermi_velocity_1e5_m_per_s": 3.74, "resistivity_times_mean_free_path_1e-16_ohm_m2": 92.2, "lowest_plasma_frequency_eV": 1.17, "highest_plasma_frequency_eV": 1.84, "resistivity_times_mean_free_path_along_best_axis_1e-16_ohm_m2": 66.9, "resistivity_times_mean_free_path_along_worst_axis_1e-16_ohm_m2": 153}, "ground_state": {"method": "r²SCAN+rVV10", "program": "dft", "energy_above_hull_meV_per_atom": 15, "magnetic_order": "none"}, "notes_on_the_results": {"notes": ["The plasma frequency is 1.84 eV along a, 1.39 along c and 1.17 along b, with a root mean square of 1.49.", "The resistivity times λ is 66.9 × 10⁻¹⁶ Ω m² along a, 90.7 along c and 153 along b, with a harmonic mean of 92.2.", "In this method it has few carriers, whose number rests on a slight overlap of the bands, so these figures are only rough."]}, "run_times": {"this_property": ["r²SCAN+rVV10 single point with band energies (6 atoms, 320 k-points, bands at 93 k-points): 43 s on 4 vCPUs (AMD EPYC).", "r²SCAN+rVV10 single point with band energies, 6 runs (6 atoms, 320 k-points): from 23 s (bands at 320 k-points) to 74 s (bands at 1,513 k-points) on 16 vCPUs, summing to 3.8 min.", "BoltzTraP2, band interpolation and Boltzmann transport, 4 runs (6 atoms, 4 bands): from 3 s (93 irreducible k-points) to 12 s (1,513 irreducible k-points) on 4 vCPUs (AMD EPYC), summing to 23 s.", "Together these used 64 vCPU-minutes."]}}